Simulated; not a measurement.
{"formula": "Na4VO4", "space_group": "P-1", "property": "band gap", "method": {"name": "HSE06, without phonons or spin–orbit coupling", "program": "dft", "known_error": "In our tests on seven magnetic oxides of Ti or V, HSE06's gap was 0.9 to 2.2 eV wider than the measured one."}, "notes": ["Whether the gap is direct is judged in the zone of the magnetic cell, which is twice as large as the crystal's primitive cell and folds its bands.", "HSE06 can hold up moments and open a false gap in a compound that is really a metal, as many with one d electron or a mixed valence are.", "The remaining notes are on the crystal's structure and ground state.", "r²SCAN+U can choose the wrong magnetic order, or give one to a crystal that really has none.", "A U can give moments to a compound with one d electron that really has none, as it does the metal SrVO₃, and VO₂, whose ions really pair."], "structure": {"cell": {"a": 5.71, "b": 5.723, "c": 8.521, "alpha": 86.15, "beta": 70.88, "gamma": 68.69}, "sites": [["Na", "2i", 0.0441, 0.2319, 0.4344], ["Na", "2i", 0.2139, 0.7612, 0.1797], ["Na", "2i", 0.226, 0.254, 0.0146], ["Na", "2i", 0.4478, 0.264, 0.6048], ["V", "2i", 0.4016, 0.7823, 0.7562], ["O", "2i", 0.1957, 0.9815, 0.642], ["O", "2i", 0.2219, 0.641, 0.9202], ["O", "2i", 0.3211, 0.4734, 0.376], ["O", "2i", 0.4365, 0.0239, 0.1995]], "relaxed_in": "r²SCAN+U (U = 1 eV on V)", "starting_structure": "a calculated one from the Materials Project"}, "values": {"band_gap_eV": 2.2, "gap_type": "indirect", "least_direct_gap_eV": 2.24, "sizes_of_the_largest_moments_within_atomic_spheres_μB": {"V": 0.71}}, "ground_state": {"method": "r²SCAN+U", "program": "dft", "energy_above_hull_meV_per_atom": 0, "band_gap_eV": 0.96, "magnetic_order": "antiferromagnetic"}, "run_times": {"this_property": ["HSE06 single point with band energies (36 atoms, 20 k-points, bands at 6 k-points, spin-polarised): 87 s on 32 vCPUs (Intel Xeon)."]}}